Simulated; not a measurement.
{"formula": "AgVBr4", "space_group": "C2/c", "property": "orbital make-up of the electronic states", "method": {"name": "r²SCAN+U+rVV10 (U = 1 eV on V), with Löwdin's projections of the states", "program": "our DFT code", "known_error": "In our tests on eleven compounds of Cr to Ni, VASP's U, which acts on other orbitals than our DFT code's, gave the d states 1 to 9 points more of the valence edge, in one made the lowest empty state another band's, and moved the d states' centre up by up to 0.4 eV and the anion's p down by up to 0.6 in the five where those were compared, while another choice of orbitals often changes a share by 10 to 60% of itself."}, "notes": ["Our DFT code projects the states on free atoms' orbitals, made orthogonal by Löwdin's method, and our own script averages over energy, so counts and shares are approximate.", "A shell's centre is the mean energy of the middle 80% of its filled states, over all its element's atoms, and its marks are the means around their 10% and 90% points. Its count includes its share of the bonds, so a formally empty shell has one too.", "Energies are from the valence-band top, and states are counted down to −12 eV, or −17 for V 3d and Br 4p. A shell may have gaps between its marks, so its centre is a mean and needn't be a level. Weight in a distant band can pull a mark far out, and the centre too.", "The U lowers the filled states of the shell that it acts on and raises the empty ones, so these figures depend on its size.", "The shares of the highest filled and the lowest empty state are means over any states that are degenerate with them. Those within 0.3 eV can differ, since a flatter band nearby can outweigh that state.", "The rest of the states lies in shells that aren't named, such as most elements' outer s, or in no orbital, as between the atoms. Most metals' empty p shells aren't projected on, so their neighbours' counts and shares take in part of that weight.", "These states are calculated without spin–orbit coupling, which would split Br 4p.", "The remaining notes are on the crystal's structure and ground state.", "In our tests on five chlorides and bromides, the gap in r²SCAN with a U was up to 1.5 eV too narrow.", "r²SCAN+U+rVV10 can choose the wrong magnetic order, or give one to a crystal that really has none."], "caution": "The crystal's structure or ground state is in some doubt; see the notes after the results.", "values": {"filled_shells": {"Ag 4d": {"electrons_per_atom": 9.9, "centre_eV": -2.27, "lower_mark_eV": -3.6, "upper_mark_eV": -0.7}, "V 3d": {"electrons_per_atom": 3.5, "centre_eV": -1.99, "lower_mark_eV": -4.3, "upper_mark_eV": -0.5}, "Br 4p": {"electrons_per_atom": 5.4, "centre_eV": -2.55, "lower_mark_eV": -4.2, "upper_mark_eV": -0.6}}, "shares_within_0.3_eV_of_the_valence_band_top_percent": {"Br 4p": 58, "Ag 4d": 31, "V 3d": 8, "the rest": 3}, "shares_within_0.3_eV_of_the_conduction_band_bottom_percent": {"V 3d": 81, "Br 4p": 17, "Ag 4d": 1, "the rest": 1}, "shares_of_the_highest_filled_state_percent": {"Br 4p": 64, "Ag 4d": 27, "V 3d": 6, "the rest": 2}, "shares_of_the_lowest_empty_state_percent": {"V 3d": 81, "Br 4p": 15, "Ag 4d": 2, "the rest": 2}, "other_spins_edge_below_the_valence_band_top_eV": 0.06, "other_spins_edge_above_the_conduction_band_bottom_eV": 1.29, "top_and_bottom_have_opposite_spins": false}, "structure": {"cell": {"a": 7.565, "b": 15.877, "c": 6.462, "beta": 124.75}, "sites": [["Ag", "4e", 0, 0.1974, 0.25], ["V", "4e", 0, 0.9385, 0.25], ["Br", "8f", 0.2379, 0.1739, 0.7572], ["Br", "8f", 0.2362, 0.0517, 0.2365]], "relaxed_in": "r²SCAN+U+rVV10 (U = 1 eV on V)", "starting_structure": "a calculated one from the Alexandria database"}, "ground_state": {"method": "r²SCAN+U+rVV10", "program": "our DFT code", "energy_above_hull_meV_per_atom": 40, "magnetic_order": "ferromagnetic"}, "notes_on_the_results": {"notes": ["The remaining notes are on the crystal's structure and ground state.", "The electrons with a U may settle in several states, and this is the lowest that a search found in this cell."]}, "run_times": {"this_property": ["Our DFT code, r²SCAN+U+rVV10 single point with density of states (12 atoms, 5×5×5 k-mesh, 10×10×10 k-mesh for the density of states, spin-polarised): 61 s on 16 vCPUs (AMD EPYC)."]}}